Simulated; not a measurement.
{"formula": "Cu2Ga2Te3Se", "space_group": "C2", "property": "spin–orbit splittings at the band edges", "method": {"name": "r²SCAN with spin–orbit coupling", "program": "dft", "known_error": "In our tests on 11 semiconductors with no atom heavier than tellurium, r²SCAN's split-off energies were typically 5% under the measured ones (in Carrier and Wei, arXiv:cond-mat/0403409), while its gaps are usually too narrow, and its spin splittings have had only one test against measurement (Sakano et al., arXiv:1205.3005)."}, "notes": ["The bands, and so the gap, were made self-consistent with spin–orbit coupling, with no atom moved.", "Coordinates of k are in the reciprocal axes of the conventional cell.", "The remaining notes are on the crystal's structure and ground state.", "r²SCAN+rVV10 puts Cu's and Ag's filled d levels too high, so such a compound's gap is typically 0.6 to 1.1 eV too narrow, and can close.", "With spin–orbit coupling a gap in r²SCAN+rVV10 is usually too narrow, so it needn't be nearer the real one than the gap without."], "caution": "Some of these results are doubtful; see the notes after them.", "values": {"r²SCAN_gap_without_the_coupling_eV": 0.71, "r²SCAN_gap_with_the_coupling_eV": 0.58, "valence_top_at": "near k = (0, 0, 0.01)", "conduction_bottom_at": "near k = (0, 0, 0.01)", "valence_split_off_energy_eV": 0.45, "valence_spin_splitting_meV": 5, "valence_spin_splitting_coefficient_α_eV_Å": 0.43, "conduction_spin_splitting_meV": 10, "conduction_spin_splitting_coefficient_α_eV_Å": 0.66}, "structure": {"cell": {"a": 13.084, "b": 5.904, "c": 5.892, "beta": 116.37}, "sites": [["Cu", "4c", 0.1186, 0, 0.855], ["Ga", "4c", 0.1218, 0.4757, 0.3821], ["Te", "2a", 0, 0.7454, 0], ["Te", "4c", 0.2498, 0.736, 0.7638], ["Se", "2b", 0, 0.2333, 0.5]], "relaxed_in": "r²SCAN+rVV10", "starting_structure": "a calculated one from the Open Quantum Materials Database"}, "ground_state": {"method": "r²SCAN+rVV10", "program": "dft", "energy_above_hull_meV_per_atom": 12, "magnetic_order": "none"}, "notes_on_the_results": {"notes": ["r²SCAN's gap with the coupling, 0.58 eV, is well under HSE06's with spin–orbit coupling, 1.15, which can make the spin splittings many times too large.", "Without the coupling, the valence edge at Γ has three levels within 84 meV. With it, the second pair of levels there lies 43 meV lower than the first, and the third 473 meV lower. That fits one threefold level which the crystal field has split, with a split-off energy of 447 meV, though the levels' orbitals weren't examined.", "Without the coupling, the conduction edge isn't a threefold level that lies clear of the other bands, so it gets no split-off energy.", "Spins at the valence edge: the band's two branches lie 4.8 meV apart. The edge lies 0.006 Å⁻¹ from Γ, where time reversal makes them meet, and 1.1 meV higher than the band there. Near Γ they part by 2αk, with a linear coefficient α of 0.43 eV Å roughly along [1 0 2], 0.25 roughly along [1 0 −2], and next to nothing at right angles to both. The spins mix Rashba's pattern with a radial one. Their component along any one axis makes up at most 81% of their squared length, with each direction of k weighted by its splitting squared. But the spin–orbit field that splits the branches keeps less to one axis than the spins do, since they follow it more fully along some axes than along others. The field's share, which is the largest α² over the sum of α² along α's three principal axes, is 74%, and counts as the overall share.", "Spins at the conduction edge: the band's two branches lie 9.7 meV apart. The edge lies 0.007 Å⁻¹ from Γ, where time reversal makes them meet, and 2.0 meV lower than the band there. Near Γ they part by 2αk, with a linear coefficient α of 0.66 eV Å along [2 0 3], 0.39 roughly along [1 0 −3], and next to nothing at right angles to both. The spins circle round the point at right angles to k, in Rashba's pattern. Their component along any one axis makes up at most 74% of their squared length, with each direction of k weighted by its splitting squared."]}, "run_times": {"this_property": ["r²SCAN single point, 2 runs (8 atoms): 8 s (48 k-points) and 24 s (200 k-points) on 4 vCPUs (Intel Xeon).", "r²SCAN single point with band energies (8 atoms, 135 k-points, bands at 179 k-points): 26 s on 16 vCPUs (Intel Xeon).", "r²SCAN single point with band energies (8 atoms, 135 k-points, bands at 5 k-points): 22 s on 4 vCPUs (Intel Xeon).", "r²SCAN+SOC single point with band energies (8 atoms, 75 k-points, with a search for the band edges): 2.4 min on 16 vCPUs (AMD EPYC).", "Together these used 48 vCPU-minutes."]}}